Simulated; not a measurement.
{"formula": "Sm2NiMnO6", "space_group": "P2_1/c", "property": "lattice thermal conductivity", "of": {"temperature_K": 300}, "method": {"name": "the phonons' Boltzmann equation with three-phonon, four-phonon and isotope scattering but none by spins, and wave-like tunnelling between branches, on forces from r²SCAN+U", "program": "Our DFT code, phono3py 4.13 and FourPhonon 1.3, with our own scripts for the force constants", "known_error": "In our test of r²SCAN near 300 K on 44 crystals that are bonded in three dimensions, it lay typically 13% above single crystals' measured values and 50% above polycrystals', and one in ten was off by a factor of 2. None of those was a metal or a magnet, or held hydrogen."}, "notes": ["The crystal is taken as perfectly ordered, and any mixing of its elements on one kind of site, as in a solid solution, would usually lower the conductivity, and greatly if their masses differ widely.", "The conductivity is a mean over directions, for the perfect lattice as it is at 0 K, whether or not that survives to this temperature.", "The force constants were fitted to the forces in 70 randomly displaced supercells, with Born charges found by perturbation theory in our DFT code with PBEsol+U, on the crystal as relaxed in that, with a U of 3.9 eV on Mn and 6.2 eV on Ni.", "The forces are those of the ferromagnetic state that was calculated, at 0 K. Heat that the spins carry is left out, and so is their scattering of phonons. That scattering would lower the lattice's part, above all where the spins are disordered. In our test at 300 K, MnF₂, MnO and MnTe, and NiO and Fe₂O₃ with a U, came out at 0.7 to 1.4 times their measured conductivities, but Cr₂O₃ at 3.4 times.", "The strongest bonds set the cubic forces' share, which says little of a loosely held atom.", "The carriers' medians are weighted by the heat that each mode carries, and that of the free path needn't be the product of the other two. These medians follow whichever modes still carry the heat, so more scattering can raise them.", "Branches are counted from the lowest at each wavevector.", "The phonons' mesh has 315 wavevectors, and a listed mode's share of the heat is that of all its equivalent wavevectors together. The modes nearest Γ also stand for the longer waves that the mesh misses, so their shares, and those of the lowest frequencies, depend on the mesh.", "Tunnelling between branches is in the conductivity, and is left out of the shares of the heat and of the medians.", "The 4f levels of Sm, which scatter phonons and hold heat in a real crystal, are left out.", "The heat capacity and the diffusivity too are the vibrations' alone.", "Wavevectors q are in the reciprocal axes of the conventional cell.", "Our tests of these vibrations against measurement had no crystal with a partly filled 4f shell in the core.", "The remaining notes are on the crystal's structure and ground state.", "Sm is calculated as trivalent, with its 4f electrons held in the core, so their moment and levels are left out. Its PAW file is pslibrary's, regenerated with an added f projector that was set by agreement with VASP.", "Sm's empty 4f level may really lie below the conduction band, and narrow the gap.", "In our tests on oxides, the gap in r²SCAN with a U missed measured ones by 0.5 eV on average, and was about as often too wide as too narrow.", "r²SCAN+U can choose the wrong magnetic order, or give one to a crystal that really has none."], "structure": {"cell": {"a": 5.33, "b": 5.533, "c": 9.277, "beta": 124.92}, "sites": [["Sm", "4e", 0.2351, 0.0594, 0.7494], ["Ni", "2a", 0, 0, 0], ["Mn", "2d", 0.5, 0, 0.5], ["O", "4e", 0.1666, 0.1953, 0.4547], ["O", "4e", 0.259, 0.7141, 0.4519], ["O", "4e", 0.3474, 0.0236, 0.2584]], "relaxed_in": "r²SCAN+U (U = 2.4 eV on Ni and 1.7 eV on Mn)", "starting_structure": "a calculated one from the Materials Project"}, "values": {"conductivity_W_per_m_K": 6.9, "conductivity_by_axis_W_per_m_K": {"a": 6.9, "b": 5.9, "c": 7.5}, "principal_conductivities_W_per_m_K": [5.9, 6.9, 8.1], "isotopically_pure_conductivity_W_per_m_K": 7.1, "conductivity_in_100_nm_grains_W_per_m_K": 4.1, "conductivity_by_axis_within_one_100_nm_grain_W_per_m_K": {"a": 4.1, "b": 3.6, "c": 4.3}, "frequency_below_which_heat_is_carried_in_100_nm_grains_cm-1": {"50%": 73, "90%": 230}, "percent_of_heat_by_the_lowest_three_branches_in_100_nm_grains": 69, "lattice_thermal_diffusivity_mm2_per_s": 2.4, "isochoric_heat_capacity_MJ_per_m3_K": 2.89, "heat_carriers": {"median_free_path_nm": 74, "median_speed_km_per_s": 3.2, "median_lifetime_ps": 19, "percent_of_heat_capacity_that_carries_half_the_heat": 0.43}, "frequency_below_which_heat_is_carried_cm-1": {"50%": 57, "90%": 155}, "percent_of_heat_by_frequency_cm-1": {"0 to 50": 34, "50 to 100": 51, "100 to 150": 5, "150 to 200": 2, "200 to 250": 3, "250 to 300": 2, "over 300": 3}, "percent_of_heat_by_branch": {"1": 25, "2": 28, "3": 29, "4": 2, "5": 2, "6": 1, "7 to 60": 13}, "modes_that_carry_the_most_heat": [{"branch": 3, "at": "q = (1/9, 0, 0)", "equivalent_wavevectors": 2, "frequency_cm-1": 53, "speed_km_per_s": 6.0, "lifetime_ps": 42, "percent_of_heat": 4.8}, {"branch": 3, "at": "q = (1/9, 0, −1/5)", "equivalent_wavevectors": 2, "frequency_cm-1": 49, "speed_km_per_s": 5.9, "lifetime_ps": 44, "percent_of_heat": 4.5}, {"branch": 3, "at": "q = (0, 1/7, 1/5)", "equivalent_wavevectors": 4, "frequency_cm-1": 75, "speed_km_per_s": 5.3, "lifetime_ps": 24, "percent_of_heat": 3.7}, {"branch": 3, "at": "q = (1/9, 1/7, 0)", "equivalent_wavevectors": 4, "frequency_cm-1": 73, "speed_km_per_s": 5.3, "lifetime_ps": 20, "percent_of_heat": 3.1}, {"branch": 2, "at": "q = (0, 1/7, 0)", "equivalent_wavevectors": 2, "frequency_cm-1": 32, "speed_km_per_s": 3.6, "lifetime_ps": 67, "percent_of_heat": 3.1}, {"branch": 3, "at": "q = (0, 0, 1/5)", "equivalent_wavevectors": 2, "frequency_cm-1": 57, "speed_km_per_s": 6.1, "lifetime_ps": 26, "percent_of_heat": 3.1}, {"branch": 3, "at": "q = (1/9, 1/7, −1/5)", "equivalent_wavevectors": 4, "frequency_cm-1": 71, "speed_km_per_s": 5.5, "lifetime_ps": 18, "percent_of_heat": 3.0}, {"branch": 2, "at": "q = (0, 0, 1/5)", "equivalent_wavevectors": 2, "frequency_cm-1": 34, "speed_km_per_s": 3.7, "lifetime_ps": 62, "percent_of_heat": 2.7}], "heat_capacity_weighted_anharmonic_linewidth_percent_of_frequency": 1.8, "cubic_forces_at_classical_thermal_displacements_percent_of_harmonic": 14, "four_phonon_percent_of_heat_carrying_phonons_scattering": 4, "tunnelling_percent_of_conductivity": 5}, "ground_state": {"method": "r²SCAN+U", "program": "our DFT code", "energy_above_hull_meV_per_atom": 0, "magnetic_order_without_4f_moments": "ferromagnetic"}, "notes_on_the_results": {"notes": ["The direction of the lowest principal value lies along b.", "The conductivity would be 4% higher without four-phonon scattering, and unchanged in the relaxation-time approximation.", "Our own correction for the longest sound waves, which phono3py's mesh samples poorly, gives 19% of the conductivity.", "The grains' walls are taken to scatter every phonon. The conductivity in grains includes 0.37 W/(m K) of tunnelling, which was calculated again with the walls' scattering added to the modes' widths. The values by axis within one grain include tunnelling.", "Tunnelling isn't calculated again for the mean values without four-phonon scattering and with one isotope of each element, but is held at 0.37 W/(m K).", "By the fitted force constants, the lowest optical mode at Γ is 93 cm⁻¹, with 88% of its kinetic energy on Sm; and the lowest mode of the waves that double the cell, at q = (0, 0, 1/2), is 68 cm⁻¹, moving the atoms mostly along a, with 70% of its kinetic energy on Sm and 15% on O. A mode can be low because its atoms are heavy, so these shares needn't show which atom is held most loosely.", "A separate calculation of its harmonic spectrum, by frozen waves, found no imaginary mode at its own wavevectors."]}, "run_times": {"this_property": ["Drawing of randomly displaced supercells: 2 s on 4 vCPUs (AMD EPYC).", "Our DFT code, r²SCAN+U single point, 74 runs (spin-polarised): from 19 s (60 atoms, 6 k-points) to 74 s (100 atoms, 2×2×2 k-mesh) on 16 vCPUs (AMD EPYC), summing to 46 min.", "Our DFT code, PBEsol+U single point (20 atoms, 36 k-points, spin-polarised): 27 s on 4 vCPUs (AMD EPYC).", "Our DFT code, PBEsol+U single point (20 atoms, 200 k-points, spin-polarised): 27 s on 16 vCPUs (AMD EPYC).", "Our DFT code, PBEsol+U relaxation (20 atoms, 36 k-points, spin-polarised, 6 steps): 44 s on 16 vCPUs (AMD EPYC).", "Our DFT code, PBEsol+U single point with band energies, 3 runs (20 atoms, 200 k-points, spin-polarised): from 27 s (bands at 31 k-points) to 35 s (bands at 10 k-points) on 16 vCPUs (AMD EPYC), summing to 94 s.", "Our DFT code, PBEsol+U DFPT permittivity and Born charges with their ground state (20 atoms, 72 k-points, 384-point k-mesh for the field's response in a reduced basis, spin-polarised): 6.0 min on 16 vCPUs (AMD EPYC).", "phono3py and FourPhonon, phonon Boltzmann transport with three-phonon scattering and randomly sampled four-phonon processes, after a fit of force constants to given forces (20 atoms, 315 three-phonon q-points): 8.1 min on 16 vCPUs (AMD EPYC).", "Together these used 17 vCPU-hours."]}}